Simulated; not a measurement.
{"formula": "Sb2SeS2", "space_group": "R-3m", "property": "Bader charges", "method": {"name": "r²SCAN+rVV10, with Bader's analysis of the density", "program": "our DFT code", "known_error": "In our tests on over 100 crystals, our DFT code's and VASP's mean charges of an element differed by 0.01 e in the median, and by about 0.3 e at most, in perchlorates, where our DFT code's match a calculation with all the electrons."}, "notes": ["A Bader charge is not an oxidation state: in a salt it's usually smaller, and in an alloy it also counts how the atoms share the space.", "Our own script averages the atoms' charges, and gives any maximum of the density on a bond between two like atoms of a non-metal or metalloid to those atoms.", "The values leave out spin–orbit coupling.", "The remaining notes are on the crystal's structure and ground state.", "Without spin–orbit coupling, a narrow gap in r²SCAN+rVV10 of a compound of Sb, Te, Hg or Tl can be too wide as well as too narrow.", "With spin–orbit coupling a gap in r²SCAN+rVV10 is usually too narrow, so it needn't be nearer the real one than the gap without."], "structure": {"cell": {"a": 3.938, "c": 28.288}, "sites": [["Sb", "6c", 0, 0, 0.4013], ["Se", "3a", 0, 0, 0], ["S", "6c", 0, 0, 0.2158]], "relaxed_in": "r²SCAN+rVV10", "starting_structure": "a calculated one from the Open Quantum Materials Database"}, "values": {"mean_charges_e": {"Sb": 1.16, "Se": -0.78, "S": -0.77}, "mean_basin_volumes_Å3": {"Sb": 21.1, "Se": 26.9, "S": 28.7}}, "ground_state": {"method": "r²SCAN+rVV10", "program": "our DFT code", "energy_above_hull_meV_per_atom": 76, "magnetic_order": "none"}, "run_times": {"this_property": ["Our DFT code, r²SCAN+rVV10 single point with Bader charges (5 atoms, 392 k-points): 7 s on 4 vCPUs (AMD EPYC)."]}}